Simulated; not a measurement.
{"what": "the N 1s XPS line, atom by atom", "series": ["the N 1s line in this stack, by the atom's bonds and depth, with typical atoms of the commonest and the most unlike bondings"], "stack": "monoclinic HfO₂(010) between TiN(001) electrodes with 7.5 more O per nm²", "model": "The clean cell has 304 atoms and an area of 107 Å², with sides of 10.6 and 10.7 Å. It repeats the electrode and the oxide with no vacuum, so it's a shorted capacitor with two interfaces, whose outer planes of metal are 21.9 Å apart. The electrode is 5 atomic planes of rock-salt TiN(001). It's strained by +2.5% and −3.0% in the plane, to fit the oxide, which has r²SCAN's lattice. The oxide has 8 O atoms beyond its formula for each interface. From interface 1 to 2, its planes of 8 cations have 16, 16, 16, 16, 16, 16, 16 and 16 O atoms before, between and after them. The learned potential PET-MAD annealed its faces from 2200 K, with springs that kept the electrode whole and the layers from mixing. r²SCAN took the lowest of 3 such stacks, tried 14 local disturbances on it (none of the last round lowered it by over 0.06 eV), and relaxed its atoms and period. It is one model, and a real interface has many structures.", "method": "XPS binding energies by ΔSCF in VASP 6.6.1, with plane waves to 420 eV and PAW potentials, in the meta-GGA r²SCAN, the meta-GGA LAK and the GGA PBEsol, each self-consistent. A binding energy is the total energy with one core electron taken from one atom, less the ground state's, with the atoms held. The valence electrons relax about the hole. The hole is spherical and has no spin, and the other core electrons are frozen, so there are no multiplets, spin–orbit splittings, satellites or widths. The structures were relaxed beforehand in our DFT code's r²SCAN. The runs have the one k-point (¼, ¼, 0), 0.2 eV of Gaussian smearing and no spin. The electron goes to the Fermi level, so the cell stays neutral. The hole's periodic images are removed by this study's own model of a Gaussian charge between grounded plates, with the oxide's calculated optical permittivity. The metal's electrons screen the hole, partly on its own atom, whose gain is counted in the bands within about 1 eV of the Fermi level. Holes are made only in the metal and within about 5.5 Å of it, since in so small a cell a further one and its images can pull the oxide's conduction band down to the Fermi level. The PAW files are Hf_sv_GW, N, O and Ti_sv. Where mixing didn't settle, a run went on by direct minimisation, and any error from FEXCP is that first try's.", "known_errors": "Against measurements, this study's HSE06 values (r²SCAN's at metals) were off on average by 0.32 eV (28.4%) in 55 shifts of atoms at interfaces or defects (with the right sign in 50 of the 51 of 0.3 eV or more), 0.33 eV (12.1%) in 16 shifts between layers (with the right sign in 16 of the 16 of 0.3 eV or more) and 0.42 eV (42% of a typical shift of 1 eV) in 38 lines counted from another element's or from a metal's Fermi level. Our marks are 25% with nine right signs in ten for each of the first two groups, and 0.5 eV for the third. By those, the first misses. Without GeO₂'s values, whose miss led us to change Ge's PAW file, the first group was 0.29 eV (26.6%) off, and the first misses. 49 more measured values have no calculated one. A measured peak's assignment to a bonding is itself often inferred, and some were measured on another shell, as Ga's and Ge's 3d. As a test of the frozen core, HSE06's shifts between gas molecules were set against all-electron ΔSCF in PySCF: N 1s was, on average over 5 shifts, 0.07 eV (2%) off. The oxide's binding energies include this model's interface dipole, and are probably too high: against 18 measurements, such stacks' barriers for electrons in our DFT code's HSE06 were 0.8 eV off on average (25%) with oxidised interfaces and 1.3 eV (42%) with stoichiometric ones, mostly too low. In r²SCAN, in two stacks on Ru, a 4 × 4 mesh of k-points lowered the metal's line by 0.12 to 0.13 eV, which can be most of a metal atom's shift, and six of the oxide's by up to 0.06 eV (6% of a shift of 1 eV). In four stacks, twice the area moved eight of the oxide's lines by −0.07 to +0.12 eV. It raised most those whose hole draws part of an electron into the oxide, as happens where the barrier is low. ", "conventions": "A shift is positive where the binding energy is higher, and counts from a layer's mean line in the clean stack: N 1s from that of the electrode. A mean line is that of the layer's regular inner atoms, with their mean initial state and the mean screening of up to three of them. In the oxide they are those 3 to 5.5 Å from the metal, which screens them more than it would a thick film, and so unevenly that this zero is uncertain by a few tenths of an eV. A shift's initial-state part is that of the core's Kohn–Sham level in the ground state, and its final-state part is the rest, which comes from how the hole is screened. Each binding energy is calculated as a difference from the same line in a gas, and put on an absolute scale by the measured N 1s at 405.56 eV in NH₃ (as given in Huang, J. Chem. Theory Comput., 20, 7990, 2024). A shift uses no measured value. Bader charges are our DFT code's, in r²SCAN, without the hole. Atoms keep their numbers in the clean stack. A depth counts from the plane that divides two layers, which an interface's own atoms can lie on either side of.", "mean_lines": [{"line": "N 1s", "layer": "electrode", "inner_atoms": 12, "of_which_a_hole_counts_in_the_mean": 1, "shift_eV": "the zero", "N 1s binding energy from the Fermi level, eV": {"r²SCAN": 397.06, "LAK": 397.0, "PBEsol": 397.29}, "standard_deviation_of_their_initial_state_shifts_in_PBEsol_eV": 0.08}], "atoms_with_a_hole": [{"atom": "N60", "place": "4.4 Å into the electrode from the electrode's outer plane at interface 1", "bonds_angstrom": {"Ti71": 2.07, "Ti65": 2.075, "Ti64": 2.115, "Ti72": 2.137, "Ti93": 2.2, "Ti45": 2.249}, "bader_charge": -1.81, "N 1s shift, eV": {"r²SCAN": -0.01, "LAK": -0.02, "PBEsol": -0.01}, "parts_of_PBEsol's_shift_eV": {"initial_state": -0.01, "final_state": 0.0}, "N 1s binding energy from the Fermi level, eV": {"r²SCAN": 397.05, "LAK": 396.98, "PBEsol": 397.28}}, {"atom": "N99", "place": "0.3 Å into the electrode from the electrode's outer plane at interface 1", "bonds_angstrom": {"Ti84": 1.907, "Ti111": 2.097, "Ti110": 2.13, "Ti120": 2.177}, "bader_charge": -1.53, "N 1s shift, eV": {"r²SCAN": -1.15, "LAK": -1.19, "PBEsol": -1.12}, "parts_of_PBEsol's_shift_eV": {"initial_state": -1.07, "final_state": -0.05}, "N 1s binding energy from the Fermi level, eV": {"r²SCAN": 395.91, "LAK": 395.81, "PBEsol": 396.17}}, {"atom": "N13", "place": "0.3 Å into the electrode from the electrode's outer plane at interface 2", "bonds_angstrom": {"Ti46": 1.983, "Ti18": 2.042, "Ti24": 2.091, "Ti17": 2.206, "Ti7": 2.424}, "bader_charge": -1.58, "N 1s shift, eV": {"r²SCAN": -0.93, "LAK": -0.96, "PBEsol": -0.89}, "parts_of_PBEsol's_shift_eV": {"initial_state": -0.88, "final_state": -0.01}, "N 1s binding energy from the Fermi level, eV": {"r²SCAN": 396.14, "LAK": 396.04, "PBEsol": 396.4}}, {"atom": "N31", "place": "2.4 Å into the electrode from the electrode's outer plane at interface 2", "bonds_angstrom": {"Ti63": 2.078, "Ti37": 2.094, "Ti43": 2.102, "Ti44": 2.121, "Ti36": 2.128}, "bader_charge": -1.7, "N 1s shift, eV": {"r²SCAN": -0.46, "LAK": -0.49, "PBEsol": -0.45}, "parts_of_PBEsol's_shift_eV": {"initial_state": -0.4, "final_state": -0.05}, "N 1s binding energy from the Fermi level, eV": {"r²SCAN": 396.6, "LAK": 396.51, "PBEsol": 396.84}}], "agreement_of_the_functionals_on_those_shifts": {"margin": 0.1, "all methods": {"on_each_atom's_sign": {"agree": 3, "disagree": 0, "too_close_to_tell": 1}, "on_each_pair's_order": {"agree": 6, "disagree": 0}}, "LAK against r²SCAN": {"on_each_atom's_sign": {"agree": 3, "disagree": 0, "too_close_to_tell": 1}, "on_each_pair's_order": {"agree": 6, "disagree": 0}, "mean_difference": -0.0275, "mean_absolute_difference_as_percent_of_the_mean_size": 4.3, "mean_absolute_difference_in_changes_between_atoms_as_percent_of_their_mean_size": 2.3}, "PBEsol against r²SCAN": {"on_each_atom's_sign": {"agree": 3, "disagree": 0, "too_close_to_tell": 1}, "on_each_pair's_order": {"agree": 6, "disagree": 0}, "mean_difference": 0.02, "mean_absolute_difference_as_percent_of_the_mean_size": 3.1, "mean_absolute_difference_in_changes_between_atoms_as_percent_of_their_mean_size": 3.6}}, "PBEsol's initial-state shifts of all the N atoms, with no hole": [{"layer": "electrode", "bonded_to": "four Ti", "atoms": 4, "mean_eV": -0.98, "range_eV": [-1.07, -0.89]}, {"layer": "electrode", "bonded_to": "five Ti", "atoms": 28, "mean_eV": -0.71, "range_eV": [-1.03, -0.32]}, {"layer": "electrode", "bonded_to": "six Ti", "atoms": 28, "mean_eV": -0.09, "range_eV": [-0.3, 0.08]}], "median minutes for one hole on 32 CPUs, with each functional starting from the last one's orbitals": {"PBEsol": 14.5, "r²SCAN": 10.1, "LAK": 13.7}, "run_times": ["single points of the ground state in VASP, in PBEsol, then r²SCAN, then LAK (304 atoms): 3,505 s on 32 vCPUs (AMD EPYC).", "single points with a core hole in VASP, in PBEsol, then r²SCAN, then LAK, 4 runs (304 atoms): 1,549 to 3,851 s each on 32 vCPUs (AMD EPYC)."]}